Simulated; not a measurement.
{"formula": "Be2NpI8", "space_group": "C2/m", "property": "relaxed structure and formation energy", "method": {"name": "r²SCAN+rVV10", "program": "dft", "known_error": "On compounds of Pa to Cm in our tests, with or without rVV10, it missed over 50 measured formation enthalpies by 0.07 to 0.08 eV per atom and 147 volumes by 2.2% on average."}, "notes": ["The values with spin–orbit coupling rest on a further run, with no atom moved and the spins started along c. All the others leave it out. With Pa to Cm we haven't tested the coupling's effect on the formation energy against measurement, and it can differ much between functionals and between programs.", "The hull is built from a list of measured and predicted phases of these elements, in the same method. Most of those were relaxed by a learned potential and then loosely by DFT, which in a few left the potential's cell as it was.", "In our tests the cohesive energies of Th to Cm missed by up to 1 eV per atom.", "A label such as I1 counts that element's sites, in the structure's order.", "The formation energy is relative to hcp Be, α-Np and solid I₂.", "Our list of phases has no other structure of this formula, so none was compared.", "A partly filled 5f shell has several states in r²SCAN, and a calculation can end in one that is up to 0.1 eV per atom above the lowest, with another gap and another ranking of the magnetic orders.", "The moments on neptunium are the spins alone, without the orbital moment, which opposes the spin and is usually as large or larger. The real moments on neptunium, and their order, may be quite different, or they may vanish.", "Neptunium has no stable isotope, so this crystal is radioactive.", "Its gap is called direct or indirect in the zone of the magnetic cell, which is twice as large as the crystal's primitive cell and folds its bands. r²SCAN puts the filled 5f levels of neptunium too high and the empty ones too low, so the real gap may be much wider than r²SCAN's, as it was by 1.5 to 2 eV in our tests of three dioxides.", "r²SCAN+rVV10 can choose the wrong magnetic order, or give one to a crystal that really has none."], "caution": "Some of these results are doubtful; see the notes after them.", "structure": {"cell": {"a": 14.25, "b": 8.663, "c": 6.777, "beta": 92.74}, "sites": [["Be", "4i", 0.1797, 0, 0.6341], ["Np", "2a", 0, 0, 0], ["I", "4i", 0.1744, 0, 0.2689], ["I", "4i", 0.3359, 0, 0.7398], ["I", "8j", 0.092, 0.2297, 0.7421]], "relaxed_in": "r²SCAN+rVV10", "before_relaxation": {"source": "a calculated one from the Alexandria database", "space_group": "C2/m", "cell": {"a": 13.531, "b": 10.705, "c": 6.862, "beta": 95.86}, "sites": [["Be", "4i", 0.1932, 0, 0.6612], ["Np", "2a", 0, 0, 0], ["I", "4i", 0.1831, 0, 0.2946], ["I", "4i", 0.3599, 0, 0.767], ["I", "8j", 0.1021, 0.1864, 0.7604]]}}, "values": {"formation_energy_eV_per_atom": -0.801, "energy_above_hull_meV_per_atom": null, "cohesive_energy_eV_per_atom": 3.01, "band_gap_eV": 0.71, "gap_is_direct": true, "least_direct_gap_eV": 0.71, "density_g_per_cm3": 5.05, "volume_Å3_per_atom": 37.98, "magnetic_order": "antiferromagnetic", "kind_of_order_is_decided_in_this_method": false, "net_moment_μB_per_formula_unit": 0.0, "formation_energy_with_spin_orbit_eV_per_atom": -0.785, "band_gap_with_spin_orbit_eV": 0.7, "dimensions_of_bonding": 1, "is_polar": false, "nearest_neighbours_Å": {"Be–I": 2.31, "Np–I": 2.99}, "neighbours": {"Be": "4 I (1 at 2.31, 1 at 2.47 and 2 at 2.48 Å) [BeI₄ tetrahedron, angles 107 to 114°]", "Np": "6 I (4 at 2.99 and 2 at 3.01 Å) [NpI₆ octahedron, angles 83 to 97°]", "I1": "1 Be at 2.47 Å and 1 Np at 3.01 Å", "I2": "1 Be at 2.31 Å", "I3": "1 Be at 2.48 Å and 1 Np at 2.99 Å"}, "shortest_distances_of_other_pairs_Å": {"Be–Np": 3.65}, "lowest_mixture_of_other_formulas": null, "energy_above_that_mixture_meV_per_atom": null}, "notes_on_the_results": {"notes": ["DFT reaches this structure both by itself and after a learned potential has taken the relaxation's first steps. No distortion of lower symmetry was looked for, except any that an order of spins or orbitals brings, so the crystal may be unstable against one.", "The crystal's relaxation moved far from the starting structure.", "Through its 4 I, Be shares an edge with 1 Np, and a corner with 1 Np. Through its 6 I, Np shares edges with 2 Be, and corners with 2 Be.", "The strongest bonds, judged by their lengths, form chains, and the shortest contact between those is I–I at 4.07 Å.", "The magnetic order is undecided, since the lowest states are too close to rank with confidence.", "Spin–orbit coupling changes the gap by at most a third, and on average narrows the direct gaps by under a third of the least one, so the bands are taken not to be inverted by it. Its band edges weren't searched for again with spin–orbit coupling, so its gap with that may be too wide."]}, "run_times": {"relaxation_and_ground_state": ["The learned potential PET-OMat, first guess at the structure, which DFT may not use (11 atoms): 10 s on 4 vCPUs (AMD EPYC).", "r²SCAN+rVV10 single point, 2 runs (11 atoms, 24 k-points, spin-polarised): 2.2 to 2.4 min each on 4 vCPUs (Intel Xeon).", "r²SCAN+rVV10 single point, 16 runs (spin-polarised): from 35 s (11 atoms, 50 k-points, light settings) to 7.4 min (22 atoms, 24 k-points, light settings) on 16 vCPUs, summing to 35 min.", "r²SCAN+rVV10 relaxation, 5 runs (11 atoms, spin-polarised): from 91 s (24 k-points, 2 steps) to 13 min (48 k-points, 26 steps) on 16 vCPUs (Intel Xeon), summing to 33 min.", "r²SCAN+rVV10 relaxation, 2 runs (22 atoms, spin-polarised, 2 steps): 12 min (24 k-points) and 17 min (48 k-points) on 32 vCPUs (Intel Xeon).", "r²SCAN+rVV10 relaxation, with its SCF unconverged, 2 runs (22 atoms, spin-polarised): 12 min (24 k-points) and 15 min (48 k-points) on 16 vCPUs (Intel Xeon).", "r²SCAN+rVV10 single point with band energies, 2 runs (22 atoms, 48 k-points, spin-polarised): 7.2 min (bands at 107 k-points) and 12 min (bands at 44 k-points) on 32 vCPUs.", "r²SCAN+rVV10 single point with band energies (22 atoms, 18 k-points, bands at 11 k-points, spin-polarised): 11 min on 16 vCPUs (Intel Xeon).", "r²SCAN+rVV10+SOC single point with band energies (22 atoms, 18 k-points, bands at 11 k-points): 29 min on 32 vCPUs (Intel Xeon).", "Together these used 70 vCPU-hours."]}}